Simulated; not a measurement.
{"formula": "La4RuZn", "space_group": "F-43m", "property": "optical response and colour of a metal", "method": {"name": "r²SCAN", "program": "dft", "known_error": "In our tests on 21 metals, its reflectance near 633 nm missed the measured one by 4 percentage points in the median, but by 19 to 28 in copper, TiN and AuAl₂, and in an earlier test by 38 in VN."}, "notes": ["The spectrum is that of independent particles, without local fields or spin–orbit coupling. The free electrons' damping isn't calculated, but taken as 0.1 eV. The transitions between bands are smeared by 0.1 eV, and their lifetimes, which would smooth peaks and dips, are left out.", "A reflectance is a flat surface's at normal incidence, and the colour is that of its mirror reflection in daylight. They and ε are means over polarisations. The film is free-standing and has that mean ε, and the sunlight is AM1.5G. The sphere is far smaller than the wavelength, and a value for a range is a mean over photon energy.", "r²SCAN misplaces the f levels of La, so the transitions from or to them are unreliable.", "The lowest plasmon is taken as the first energy at which ε₁ rises through zero with an ε₂ under 2, or under 5 if that zero is sharp. The strongest peak of energy loss can lie far higher. Over 8 eV ε₁ often grazes zero, so the plasmon can be many eV wide, and another zero could have counted. Its energy hasn't been tested against measurement."], "structure": {"cell": {"a": 14.014}, "sites": [["La", "16e", 0.0986, 0.0986, 0.0986], ["La", "24f", 0.3093, 0, 0], ["La", "24g", 0.5585, 0.25, 0.25], ["Ru", "16e", 0.8862, 0.8862, 0.8862], ["Zn", "16e", 0.3235, 0.3235, 0.3235]], "relaxed_in": "r²SCAN", "starting_structure": "a calculated one from the Alexandria database"}, "values": {"unscreened_plasma_energy_of_free_electrons_eV": 1.52, "lowest_plasmon_eV": 10.66, "interband_onset_eV": null, "reflectance_percent": {"450 nm": 57, "550 nm": 61, "633 nm": 64, "650 nm": 64}, "permittivity_at_633_nm": {"ε1": -8.3, "ε2": 23}, "interband_ε2": {"0.5 eV": 117, "0.75 eV": 71, "1 eV": 54, "1.25 eV": 46, "1.5 eV": 33, "2 eV": 23, "3 eV": 13, "5 eV": 5.7}, "plasmonic_quality_−ε1/ε2_at_633_nm": 0.35, "colour_CIELAB": {"L*": 83, "a*": 0, "b*": 4, "C*": 4}, "sunlight_absorbed_by_an_opaque_piece_percent": 35, "daylight_through_a_10_nm_film_percent": 21, "absorption_of_a_small_sphere_in_water_um2_per_um3": {"400 to 700 nm": 16, "700 to 1350 nm": 3.8}, "mean_interband_ε2_from_800_to_2500_nm": 60}, "ground_state": {"method": "r²SCAN", "program": "dft", "energy_above_hull_meV_per_atom": 22, "magnetic_order": "none"}, "notes_on_the_results": {"notes": ["With the transitions between bands, the lowest plasmon lies at 10.66 eV, where the mean ε₁ rises through zero and ε₂, with the free electrons' part, is 0.63.", "The mean ε₂ of the transitions between bands is already over 1 at 0.3 eV, the lowest energy that is looked at, so no onset is given. A clear window, in which it stays under 1 just above the plasmon, is looked for only where the plasmon lies under 5 eV.", "The absorption of a small sphere of it in water has no strong, clear peak between 0.5 and 5 eV, but rises to 92 μm² per μm³ by 5 eV. The sphere's plasmon needs ε₁ near −3.5 and a small ε₂."]}, "run_times": {"this_property": ["r²SCAN single point with independent-particle optics (24 atoms, 5×5×5 k-mesh, 544 bands, k·p interpolation between the k-points): 9.3 min on 4 vCPUs (Intel Xeon)."]}}